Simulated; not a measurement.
{"formula": "Er3Fe5O12", "space_group": "Ia-3d", "property": "orbital make-up of the electronic states", "method": {"name": "r²SCAN+U (U = 2.5 eV on Fe), with Löwdin's projections of the states", "program": "our DFT code", "known_error": "In our tests on eleven compounds of Cr to Ni, VASP's U, which acts on other orbitals than our DFT code's, gave the d states 1 to 9 points more of the valence edge, in one made the lowest empty state another band's, and moved the d states' centre up by up to 0.4 eV and the anion's p down by up to 0.6 in the five where those were compared, while another choice of orbitals often changes a share by 10 to 60% of itself."}, "notes": ["Our DFT code projects the states on free atoms' orbitals, made orthogonal by Löwdin's method, and our own script averages over energy, so counts and shares are approximate.", "A shell's centre is the mean energy of the middle 80% of its filled states, over all its element's atoms, and its marks are the means around their 10% and 90% points. Its count includes its share of the bonds, so a formally empty shell has one too.", "What a shell has below the lowest energy that is counted, as in the 2s bands of N, O and F, is left out, so its count can be short.", "Energies are from the valence-band top, and states are counted down to −12 eV. A shell may have gaps between its marks, so its centre is a mean and needn't be a level. Weight in a distant band can pull a mark far out, and the centre too.", "The U lowers the filled states of the shell that it acts on and raises the empty ones, so these figures depend on its size.", "The shares of the highest filled and the lowest empty state are means over any states that are degenerate with them. Those within 0.3 eV can differ, since a flatter band nearby can outweigh that state.", "The rest of the states lies in shells that aren't named, such as most elements' outer s, or in no orbital, as between the atoms. Most metals' empty p shells aren't projected on, so their neighbours' counts and shares take in part of that weight.", "The d shell of Er is wide enough to take in part of the neighbours' states, so its weight in the filled states can be too high.", "The remaining notes are on the crystal's structure and ground state.", "Er is calculated as trivalent, with its 4f electrons held in the core, so their moment and levels are left out. Its PAW file is pslibrary's, regenerated with an added f projector that was set by agreement with VASP.", "In our tests on oxides, the gap in r²SCAN with a U missed measured ones by 0.5 eV on average, and was about as often too wide as too narrow.", "r²SCAN+U can choose the wrong magnetic order, or give one to a crystal that really has none."], "values": {"filled_shells": {"Er 5d": {"electrons_per_atom": 1.2, "centre_eV": -3.38, "lower_mark_eV": -5.8, "upper_mark_eV": -1.5}, "Fe 3d": {"electrons_per_atom": 5.7, "centre_eV": -5.35, "lower_mark_eV": -6.6, "upper_mark_eV": -1.5}, "O 2p": {"electrons_per_atom": 5.1, "centre_eV": -2.74, "lower_mark_eV": -5.4, "upper_mark_eV": -0.8}}, "shares_within_0.3_eV_of_the_valence_band_top_percent": {"O 2p": 76, "Fe 3d": 20, "Er 5d": 1, "the rest": 3}, "shares_within_0.3_eV_of_the_conduction_band_bottom_percent": {"Fe 3d": 69, "Er 5d": 22, "O 2p": 6, "the rest": 3}, "shares_of_the_highest_filled_state_percent": {"O 2p": 81, "Fe 3d": 17, "the rest": 2}, "shares_of_the_lowest_empty_state_percent": {"Fe 3d": 68, "Er 5d": 26, "O 2p": 3, "the rest": 3}, "other_spins_edge_below_the_valence_band_top_eV": 0.09, "other_spins_edge_above_the_conduction_band_bottom_eV": 0.59, "top_and_bottom_have_opposite_spins": true}, "structure": {"cell": {"a": 12.313}, "sites": [["Er", "24c", 0.125, 0, 0.25], ["Fe", "16a", 0, 0, 0], ["Fe", "24d", 0.375, 0, 0.25], ["O", "96h", 0.0261, 0.0582, 0.6511]], "relaxed_in": "r²SCAN+U (U = 2.5 eV on Fe)", "starting_structure": "a calculated one from the Materials Project"}, "ground_state": {"method": "r²SCAN+U", "program": "our DFT code", "energy_above_hull_meV_per_atom": 4, "magnetic_order_without_4f_moments": "ferrimagnetic"}, "run_times": {"this_property": ["Our DFT code, r²SCAN+U single point with density of states (80 atoms, 3×3×3 k-mesh, 7×7×7 k-mesh for the density of states, spin-polarised): 9.1 min on 16 vCPUs (Intel Xeon)."]}}